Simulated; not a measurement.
{"formula": "Cs2AgBiBr6", "space_group": "Fm-3m", "property": "relaxed structure and ground state", "method": {"name": "r²SCAN", "program": "ABINIT 10.8.3", "in_general": "The crystal is relaxed with density functional theory in ABINIT, a plane-wave PAW code, using r²SCAN, a meta-GGA functional, with spin. DFT starts from a learned potential's guess (PET-MAD or PET-OMat) where that lies near the starting structure, and from the starting structure too where the guess goes far. A few collinear magnetic orders are tried wherever a moment survives, and the relaxation keeps the starting symmetry unless such an order lowers it. All this is at 0 K, for perfectly ordered crystals, without zero-point energy, spin–orbit coupling, a Hubbard U or long-range dispersion forces. ABINIT's PAW files are the JTH set, which was made with PBE.", "caveats": ["Spin–orbit coupling, which is left out, may narrow or close this gap. In our tests on 266 insulators with bismuth, pooled over methods from PBE and r²SCAN to hybrids and G₀W₀, it took 0.45 eV off the gap in the median, and up to 1.7."]}, "values": {"volume_Å3_per_atom": 36.52, "density_g_per_cm3": 4.83, "formation_energy_eV_per_atom": -1.306, "band_gap_eV": 1.64, "least_direct_gap_eV": 2.68, "magnetic_order": "none"}, "structure": {"cell": {"a": 11.347}, "sites": [["Cs", "8c", 0.25, 0.25, 0.25], ["Ag", "4a", 0, 0, 0], ["Bi", "4b", 0.5, 0.5, 0.5], ["Br", "24e", 0.2481, 0, 0]], "relaxed_in": "r²SCAN", "starting_structure": "a calculated one from the Materials Project", "before_relaxation": {"space_group": "Fm-3m", "cell": {"a": 11.488}, "sites": [["Cs", "8c", 0.25, 0.25, 0.25], ["Ag", "4a", 0, 0, 0], ["Bi", "4b", 0.5, 0.5, 0.5], ["Br", "24e", 0.2492, 0, 0]]}}, "notes_on_the_results": {"notes": ["Relaxed Cs₂AgBiBr₆: space group Fm-3m, 10 atoms in the primitive cell, 36.52 Å³ per atom, 4.83 g/cm³", "Neighbours: Cs has 12 Br at 4.01 Å [CsBr₁₂ cuboctahedron]. Ag has 6 Br at 2.82 Å [AgBr₆ octahedron]. Bi has 6 Br at 2.86 Å [BiBr₆ octahedron]. Br has 1 Ag at 2.82 Å, 1 Bi at 2.86 Å (Ag–Br–Bi 180°) and 4 Cs at 4.01 Å.", "Formation energy: −1.306 eV per atom, from bcc Cs (space group Im-3m), fcc Ag (space group Fm-3m), rhombohedral Bi (space group R-3m) and solid Br₂ (space group Cmce).", "Magnetism: no moments survive from a start with parallel spins.", "Band gap (r²SCAN): 1.64 eV, indirect, from X to L. The least direct gap is 2.68 eV, at a point near k = (0.74, 0.46, 0.3). Spin–orbit coupling, which is left out, may narrow or close this gap. In our tests on 266 insulators with bismuth, pooled over methods from PBE and r²SCAN to hybrids and G₀W₀, it took 0.45 eV off the gap in the median, and up to 1.7. Here k is in the reciprocal axes of the conventional cell."]}, "run_times": {"this_calculation": ["ABINIT, r²SCAN single point (10 atoms, 16 k-points, spin-polarised, light settings): 2.0 min on 16 vCPUs (AMD EPYC).", "The learned potential PET-OMat, finite-difference Hessian to precondition DFT's relaxation, 2 runs (10 atoms): 6 to 12 s each on 4 vCPUs (AMD EPYC).", "ABINIT, r²SCAN relaxation, 2 runs (10 atoms, 3 steps): 6.6 min (16 k-points) and 7.4 min (4×4×4 k-mesh) on 16 vCPUs.", "ABINIT, r²SCAN single point with band energies (10 atoms, 3×3×3 k-mesh, bands at 90 k-points): 6.0 min on 16 vCPUs (Intel Xeon).", "Together these used 5.9 vCPU-hours."]}}